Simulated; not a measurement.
{"formula": "LiAl(CN2)2", "space_group": "Pbcn", "property": "lattice thermal conductivity", "of": {"temperature_K": 600}, "method": {"name": "the phonons' Boltzmann equation with three-phonon, four-phonon and isotope scattering, and wave-like tunnelling between branches, on forces from r²SCAN", "program": "The DFT code, phono3py 4.13 and FourPhonon 1.3, with our own scripts for the force constants", "known_error": "In our tests near 300 K, some in PBEsol, crystals that were too anharmonic for this method or had imaginary modes came out at 0.3 to 4 times the measured value."}, "notes": ["The crystal is taken as perfectly ordered, and any mixing of its elements on one kind of site, as in a solid solution, would usually lower the conductivity, and greatly if their masses differ widely.", "An element's sites are numbered in the order in which the structure lists them.", "Wavevectors q are in the reciprocal axes of the conventional cell.", "The remaining notes are on the crystal's structure and ground state.", "The gap in r²SCAN is typically 20 to 30% too narrow, by our tests."], "caution": "Some of these results are doubtful; see the notes after them.", "values": {"conductivity_W_per_m_K": null}, "structure": {"cell": {"a": 9.17, "b": 6.406, "c": 5.381}, "sites": [["Li", "4c", 0, 0.1177, 0.25], ["Al", "4c", 0, 0.6216, 0.25], ["C", "8d", 0.2464, 0.3697, 0.088], ["N", "8d", 0.1138, 0.3986, 0.0659], ["N", "8d", 0.1238, 0.1549, 0.6081]], "relaxed_in": "r²SCAN", "starting_structure": "a calculated one from the Materials Project"}, "ground_state": {"method": "r²SCAN", "program": "dft", "energy_above_hull_meV_per_atom": 0, "magnetic_order": "none"}, "notes_on_the_results": {"notes": ["The conductivity isn't settled, since the calculation gives its phonons a mean width of 9.6% of their frequencies, which is too wide for the method, whose limit is 8%. That width may be the method's error, since the crystal has stiff bonds, with phonons up to 2305 cm⁻¹, and where such bonds swing, as in a molecular ion, this method can overstate four-phonon scattering. Without four-phonon scattering, whose calculated rates are unsure once they are so high, the mean width would be 2.8%. The fitted force constants give no imaginary phonon.", "The solution itself came to 3.50 W/(m K), as a mean over directions. That and the figures below may be far off, and count as no values. In our tests, crystals that were too anharmonic mostly came out at 0.4 to 0.9 times their measured conductivities, but CuI at 4 times. The force constants were fitted to the forces in 46 randomly displaced supercells, with Born charges found by perturbation theory with r²SCAN.", "By direction, the solution came to 5.18 W/(m K) along a, 2.10 along b and 3.21 along c.", "The heat capacity is 3.42 MJ/(m³ K). In displacements as large as classical thermal motion's, the cubic forces are 20% of the harmonic ones. The strongest bonds set that figure, which says little of a loosely held atom. Over all the modes, most of which carry little heat, the phonons' widths are on average 9.6% of their frequencies, and would be 2.8% without four-phonon scattering. Four-phonon collisions make 33% of the scattering of those that carry the heat.", "Half of the heat is carried by phonons below 106 cm⁻¹, and nine tenths below 382, in a spectrum that reaches 2305 and whose widest gap runs from 1385 to 2094. Half is carried by free paths of over 7.7 nm, in modes that hold 0.86% of the heat capacity. Half is carried by phonons that are faster than 4.3 km/s, and half by those that live longer than 1.6 ps. These medians follow whichever modes still carry the heat, so more scattering can raise them. Those figures are of the mean over directions. In the worst one, half of the heat is carried by modes that hold 0.54% of the heat capacity, and the carriers' velocities have a median component that way of 3.1 km/s, and their lifetimes a median of 1.2 ps. In the best, those are 0.32%, 4.7 km/s and 1.6 ps.", "By frequency, in steps of 50 cm⁻¹ from zero, the shares of the heat are 10, 29, 33, 7, 5, 1, 2, 4, 2 and 2%, with 5% above 500. By branch, counted from the lowest at each wavevector, the first 6 carry 17, 21, 9, 13, 15 and 2%, and the other 90 together 23%.", "These are the 8 modes with the largest shares of the heat on this mesh of 175 wavevectors, each with its number of equivalent wavevectors, its frequency, speed and lifetime, and their joint share: branch 4 at q = (1/5, 0, 1/7), ×4, 104 cm⁻¹, 11 km/s, 2.5 ps, 5.8%; branch 5 at q = (1/5, 0, 0), ×2, 100 cm⁻¹, 13 km/s, 3.5 ps, 5.2%; branch 5 at q = (1/5, 1/5, 0), ×4, 108 cm⁻¹, 11 km/s, 1.9 ps, 4.6%; branch 2 at q = (1/5, 1/5, 1/7), ×8, 90 cm⁻¹, 6.0 km/s, 2.7 ps, 3.5%; branch 2 at q = (1/5, 0, 1/7), ×4, 71 cm⁻¹, 6.5 km/s, 3.3 ps, 2.6%; branch 1 at q = (0, 0, 1/7), ×2, 31 cm⁻¹, 3.6 km/s, 17 ps, 2.5%; branch 4 at q = (1/5, 1/5, 1/7), ×8, 118 cm⁻¹, 7.7 km/s, 1.0 ps, 2.2%; branch 2 at q = (1/5, 1/5, 2/7), ×8, 108 cm⁻¹, 6.6 km/s, 1.6 ps, 2.1%. The modes nearest Γ also stand for the longer waves that the mesh misses, so their shares, and those of the lowest frequencies, depend on the mesh. The four-phonon rates are sampled at random, so the lifetime and share of a mode that is scattered mostly that way can be far off.", "It would be 57% higher without four-phonon scattering, the same with one isotope of each element, and the same by relaxation times. Tunnelling between modes gives 32% of it, or 1.1 W/(m K), which is left out of the shares of the heat above. Our own correction for the longest sound waves, which phono3py's mesh samples poorly, gives 10% of the conductivity. In grains of 100 nm, whose walls scatter every phonon, it is 3.22 W/(m K), or 92% as much. That includes 1.1 W/(m K) of tunnelling, which was calculated again with the walls' scattering added to the modes' widths. Of the heat in those grains, tunnelling aside, half is carried below 108 cm⁻¹ and nine tenths below 399, and the lowest three branches carry 46%. With tunnelling, the conductivity within such a grain is 4.72 W/(m K) along a, 1.98 along b and 2.94 along c. Tunnelling isn't calculated again for the mean values without four-phonon scattering and with one isotope of each element, but is held at 1.1 W/(m K).", "By the fitted force constants, the lowest optical mode at Γ is 86 cm⁻¹, moving the atoms mostly along b, with 65% of its kinetic energy on N (36% on N2 and 30% on N1) and 27% on Al; and the lowest mode of the waves that double the cell, at q = (1/2, 0, 0), is 53 cm⁻¹, moving the atoms mostly along b, with 56% of its kinetic energy on N (29% on N2 and 27% on N1), 25% on Al and 11% on C. A mode can be low because its atoms are heavy, so these shares needn't show which atom is held most loosely.", "At 600 K its phonons are strongly damped. Heat then also shifts their frequencies, which is left out, and can change the value by a third or more. The widths and the four-phonon share may be too high, and the conductivity too low, since the crystal has stiff bonds, with phonons up to 2305 cm⁻¹, and where such bonds swing, as in a molecular ion, this method can overstate four-phonon scattering.", "A separate calculation of its harmonic spectrum, by frozen waves, found no imaginary mode at its own wavevectors."]}, "run_times": {"this_property": ["Drawing of randomly displaced supercells: 3 s on 4 vCPUs (AMD EPYC).", "r²SCAN single point, 50 runs: from 7 s (128 atoms, 2 k-points) to 20 s (160 atoms, 6 k-points) on 16 vCPUs (AMD EPYC), summing to 9.9 min.", "r²SCAN DFPT permittivity and Born charges with their ground state (32 atoms, 36 k-points, further k-points of its own for the field's response): 18 s on 16 vCPUs (AMD EPYC).", "phono3py and FourPhonon, phonon Boltzmann transport with three-phonon scattering and randomly sampled four-phonon processes, after a fit of force constants to given forces (32 atoms, 175 three-phonon q-points): 8.3 min on 16 vCPUs (Intel Xeon).", "Together these used 4.9 vCPU-hours."]}}